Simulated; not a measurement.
{"formula": "Rb4GeSiSe6", "space_group": "Cm", "property": "electric field gradients and quadrupole couplings", "method": {"name": "r²SCAN+rVV10", "program": "dft", "known_error": "In our tests on 74 crystals, 83 quadrupole couplings of various elements lay typically 10% from the measured ones, and within 25% four times in five, though small ones can be far off."}, "notes": ["The gradients are for atoms at rest. Vzz is the tensor's principal value of largest size. A coupling is the size of eQVzz/h, for the isotope's tabulated quadrupole moment Q (Stone, IAEA, INDC(NDS)-0833, 2021). A site's number counts its element's sites in the structure's order.", "The remaining notes are on the crystal's structure and ground state.", "The gap in r²SCAN+rVV10 is typically 20 to 30% too narrow, by our tests."], "structure": {"cell": {"a": 13.694, "b": 7.091, "c": 9.894, "beta": 124.21}, "sites": [["Rb", "2a", 0, 0, 0], ["Rb", "2a", 0.1716, 0, 0.7337], ["Rb", "2a", 0.3894, 0, 0.547], ["Rb", "2a", 0.7789, 0, 0.1855], ["Ge", "2a", 0.7027, 0, 0.5525], ["Si", "2a", 0.466, 0, 0.1831], ["Se", "2a", 0.2881, 0, 0.1399], ["Se", "2a", 0.4739, 0, 0.9649], ["Se", "2a", 0.6939, 0, 0.7772], ["Se", "2a", 0.8852, 0, 0.5928], ["Se", "4b", 0.0798, 0.2519, 0.3615]], "relaxed_in": "r²SCAN+rVV10", "starting_structure": "a calculated one from the Open Quantum Materials Database"}, "values": {"sites": {"Rb1": {"Vzz_1e21_V_per_m2": 3.15, "asymmetry": 0.07, "Vzz_axis": "at 45° to its shortest bond (to Se)", "isotope": "87Rb", "quadrupole_coupling_size_MHz": 10.2, "highest_NQR_line_MHz": 5.09}, "Rb2": {"Vzz_1e21_V_per_m2": 3.54, "asymmetry": 0.19, "Vzz_axis": "at 47° to its shortest bond (to Se)", "isotope": "87Rb", "quadrupole_coupling_size_MHz": 11.4, "highest_NQR_line_MHz": 5.74}, "Rb3": {"Vzz_1e21_V_per_m2": 3.32, "asymmetry": 0.13, "Vzz_axis": "at 44° to its shortest bond (to Se)", "isotope": "87Rb", "quadrupole_coupling_size_MHz": 10.7, "highest_NQR_line_MHz": 5.37}, "Rb4": {"Vzz_1e21_V_per_m2": 2.9, "asymmetry": 0.2, "Vzz_axis": "at 64° to its shortest bond (to Se)", "isotope": "87Rb", "quadrupole_coupling_size_MHz": 9.37, "highest_NQR_line_MHz": 4.72}, "Ge": {"Vzz_1e21_V_per_m2": -8.17, "asymmetry": 0.64, "isotope": "73Ge", "quadrupole_coupling_size_MHz": 38.7, "highest_NQR_line_MHz": 6.23}, "Si": {"Vzz_1e21_V_per_m2": -3.1, "asymmetry": 0.75}, "Se1": {"Vzz_1e21_V_per_m2": 29.4, "asymmetry": 0.18}, "Se2": {"Vzz_1e21_V_per_m2": 30.5, "asymmetry": 0.12}, "Se3": {"Vzz_1e21_V_per_m2": 40.9, "asymmetry": 0.09}, "Se4": {"Vzz_1e21_V_per_m2": 39.2, "asymmetry": 0.14}, "Se5": {"Vzz_1e21_V_per_m2": -31.2, "asymmetry": 0.52}}}, "ground_state": {"method": "r²SCAN+rVV10", "program": "dft", "energy_above_hull_meV_per_atom": 1, "magnetic_order": "none"}, "notes_on_the_results": {"notes": ["The remaining notes are on the crystal's structure and ground state.", "The crystal's relaxation began in space group P1 with 12 atoms in the primitive cell, and ended within 0.03 Å of the higher symmetry of space group Cm."]}, "run_times": {"this_property": ["r²SCAN+rVV10 single point with electric field gradients (12 atoms, 120 k-points): 31 s on 16 vCPUs (Intel Xeon)."]}}